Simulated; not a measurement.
{"formula": "K6Na14ZnTl18", "space_group": "Pm-3", "property": "band gap under pressure", "method": {"name": "r²SCAN, from cells of slightly less and more volume with the shape and atoms relaxed, at 0 K", "program": "dft", "known_error": "In our tests of r²SCAN on nine mostly stiff crystals without moments, the gap's dE/d ln V was on average 1.0 eV from the measured one and its dE/dP 7 meV per GPa, though a soft crystal's error per GPa can be many times that."}, "notes": ["The remaining notes are on the crystal's structure and ground state.", "With spin–orbit coupling a gap in r²SCAN is usually too narrow, so it needn't be nearer the real one than the gap without."], "caution": "Some of these results are doubtful; see the notes after them.", "structure": {"cell": {"a": 10.576}, "sites": [["K", "6f", 0.1881, 0, 0.5], ["Na", "6g", 0.3312, 0.5, 0], ["Na", "8i", 0.2809, 0.2809, 0.2809], ["Zn", "1a", 0, 0, 0], ["Tl", "6h", 0.2792, 0.5, 0.5], ["Tl", "12j", 0, 0.1534, 0.2521]], "relaxed_in": "r²SCAN", "starting_structure": "a calculated one from the Materials Project"}, "values": {"gap_slope_with_pressure_meV_per_GPa": -2.2, "gap_slope_with_log_volume_eV": 0.04, "least_direct_gap_slope_with_log_volume_eV": -0.25, "hydrostatic_bulk_modulus_GPa": 19.1}, "ground_state": {"method": "r²SCAN", "program": "dft", "energy_above_hull_meV_per_atom": 1, "band_gap_eV": 0.25, "band_gap_with_spin_orbit_eV": 0.0, "magnetic_order": "none"}, "notes_on_the_results": {"notes": ["With 1% less and more volume (steps of 0.01 in ln V), and the shape and atoms relaxed, the pressure changes by +0.20 and −0.19 GPa, which is a bulk modulus of 19.1 GPa.", "The r²SCAN gap changes by 0 meV when squeezed and by 0 meV when stretched, so dE/d ln V is 0.04 eV and dE/dP is −2.2 meV per GPa.", "The least direct gap changes by +3 meV when squeezed and by −2 meV when stretched, so its dE/d ln V is −0.25 eV and its dE/dP is 12.8 meV per GPa.", "A slope of under 1 eV in the volume is within the method's error, so even its sign is unsure.", "Spin–orbit coupling closes the gap in r²SCAN, so these values, which leave it out, may be far off.", "The remaining notes are on the crystal's structure and ground state.", "In r²SCAN, a gap as narrow as this crystal's is often half the real one, or less."]}, "run_times": {"this_property": ["r²SCAN relaxation in a fixed cell, 3 runs (39 atoms, 32 k-points): from 25 s (2 steps) to 28 s (3 steps) on 16 vCPUs (Intel Xeon), summing to 81 s.", "r²SCAN single point with band energies, 3 runs (39 atoms, 3×3×3 k-mesh, bands at 33 k-points): 21 to 59 s each on 16 vCPUs, summing to 2.0 min.", "Together these used 54 vCPU-minutes."]}}